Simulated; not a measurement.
{"formula": "Bi4V2O11", "space_group": "P2_1/c", "property": "Bader charges", "method": {"name": "r²SCAN, with Bader's analysis of the density", "program": "our DFT code", "known_error": "In our tests on over 100 crystals, our DFT code's and VASP's mean charges of an element differed by 0.01 e in the median, and by about 0.3 e at most, in perchlorates, where our DFT code's match a calculation with all the electrons."}, "notes": ["Sites are numbered by element in the order of the structure's list, and are given only where an element's atoms differ by 0.05 e or more.", "A Bader charge is not an oxidation state: in a salt it's usually smaller, and in an alloy it also counts how the atoms share the space.", "Our own script averages the atoms' charges, and gives any maximum of the density on a bond between two like atoms of a non-metal or metalloid to those atoms.", "The values leave out spin–orbit coupling."], "caution": "The crystal's structure or ground state is in some doubt; see the notes after the results.", "structure": {"cell": {"a": 8.013, "b": 11.342, "c": 5.7, "beta": 108.52}, "sites": [["Bi", "4e", 0.3385, 0.1267, 0.4811], ["Bi", "4e", 0.3391, 0.6256, 0.3879], ["V", "4e", 0.0184, 0.614, 0.7244], ["O", "2a", 0, 0, 0], ["O", "4e", 0.1136, 0.7256, 0.6288], ["O", "4e", 0.1632, 0.5551, 0.9837], ["O", "4e", 0.1885, 0.1523, 0.7741], ["O", "4e", 0.4946, 0.5059, 0.7468], ["O", "4e", 0.5076, 0.2465, 0.259]], "relaxed_in": "r²SCAN", "starting_structure": "a calculated one from the Alexandria database"}, "values": {"mean_charges_e": {"Bi": 2.01, "V": 2.26, "O": -1.14}, "charges_of_unlike_sites_e": {"O1": -1.15, "O2": -1.02, "O3": -1.1, "O4": -1.11, "O5": -1.24, "O6": -1.24}, "mean_basin_volumes_Å3": {"Bi": 18.5, "V": 7.3, "O": 14.3}}, "ground_state": {"method": "r²SCAN", "program": "our DFT code", "energy_above_hull_meV_per_atom": 6, "magnetic_order": "none"}, "notes_on_the_results": {"notes": ["The remaining notes are on the crystal's structure and ground state.", "Such an estimate is often off by about 10 meV per atom. The estimate rests on a structure that a learned potential relaxed, and DFT didn't.", "Without spin–orbit coupling, a wide gap in r²SCAN of an oxide of Bi is typically within about 10% of the measured edge of absorption."]}, "run_times": {"this_property": ["Our DFT code, r²SCAN single point with Bader charges (34 atoms, 90 k-points): 29 s on 16 vCPUs (AMD EPYC)."]}}